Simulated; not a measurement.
{"formula": "Y3Pt", "space_group": "Pnma", "property": "surface energy and work function", "of": {"face": "(1 0 0)", "termination": "Y, with Pt at 0.62 Å beneath it as cut"}, "method": {"name": "r²SCAN on a slab", "program": "dft", "known_error": "In our r²SCAN tests on four faces of Fe and Ni, work functions were 0.25 to 1.0 eV too low, and Fe's mean surface energy matched measurement; other magnets' are untested."}, "notes": ["The slab was started in the crystal's magnetic order, and no other was tried at the face.", "The surface stress is rough: in our test on one face of a metal, it went from 0.8 to 1.9 N/m with the mesh and the thickness.", "The cut breaks 15.8 Y–Y (3.59 to 3.66 Å) and 9.5 Y–Pt (2.87 to 2.89 Å) bonds per nm², for the two new faces together.", "The slab is bare and stoichiometric. A learned potential (PET-OMat) chose its cut and starting positions, from which r²SCAN relaxed it. A reconstruction may have been missed, and no other thickness was tried.", "The values leave out spin–orbit coupling."], "caution": "The crystal's structure or ground state is in some doubt; see the notes after the results.", "values": {"surface_energy_J_per_m2": 1.19, "work_function_eV": 3.25, "tensile_surface_stress_averaged_over_directions_N_per_m": 1.1, "outer_atoms_move_out_from_slab_middle_A": {"Y": -0.23}}, "structure": {"cell": {"a": 7.088, "b": 9.77, "c": 6.479}, "sites": [["Y", "4c", 0.03, 0.25, 0.1381], ["Y", "8d", 0.1729, 0.064, 0.6799], ["Pt", "4c", 0.3825, 0.25, 0.9466]], "relaxed_in": "r²SCAN", "starting_structure": "a calculated one from the Materials Project", "slab": {"atoms": 32, "thickness_A": 14.2, "surface_cell": {"a": 6.48, "b": 9.77, "gamma": 90.0}}}, "ground_state": {"method": "r²SCAN", "program": "dft", "energy_above_hull_meV_per_atom": 0, "magnetic_order": "ferromagnetic"}, "notes_on_the_results": {"notes": ["The remaining notes are on the crystal's structure and ground state.", "DFT often gives a metal weak moments that the real one lacks, so this one's may not be real."]}, "run_times": {"this_property": ["The learned potential PET-OMat, first guess at the structure, which DFT may not use (16 atoms): 12 s on 4 vCPUs (AMD EPYC).", "The learned potential PET-OMat, screening and relaxations of candidate slabs, 3 runs (at most 96 atoms): from 44 s (1 face) to 4.8 min (14 faces) on 16 vCPUs, summing to 6.3 min.", "r²SCAN relaxation in a fixed cell, 3 runs (32 atoms, spin-polarised, cell with vacuum): from 2.9 min (36 k-points, 4 steps) to 4.2 min (24 k-points, 5 steps) on 16 vCPUs (AMD EPYC), summing to 10 min.", "r²SCAN single point, 6 runs (spin-polarised): from 91 s (16 atoms, 504 k-points) to 4.4 min (32 atoms, 54 k-points, cell with vacuum) on 16 vCPUs (AMD EPYC), summing to 16 min.", "Together these used 8.8 vCPU-hours.", "These runs were for 3 cuts of its faces together."]}}